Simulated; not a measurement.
{"formula": "Ba2MnO4", "space_group": "Pnma", "property": "electric field gradients and quadrupole couplings", "method": {"name": "r²SCAN+U (U = 1.7 eV on Mn)", "program": "dft", "known_error": "In our tests on 74 crystals, none a known magnet or with a U, 83 quadrupole couplings lay typically 10% from the measured ones, but small ones can be far off, and in four salts with nearly degenerate d orbitals Fe's Mössbauer splittings were mostly 1.6 to 3 times too large."}, "notes": ["The gradients are for atoms at rest. Vzz is the tensor's principal value of largest size. A coupling is the size of eQVzz/h, for the isotope's tabulated quadrupole moment Q (Stone, IAEA, INDC(NDS)-0833, 2021). A site's number counts its element's sites in the structure's order.", "The gradients are those of the magnetic state, whose order, uneven filling of the orbitals or slight distortion can give a site a gradient or an asymmetry that the structure's symmetry forbids. Where it makes a site's atoms differ, the largest is given. An NQR line leaves out the hyperfine field of that order, which would split it.", "The remaining notes are on the crystal's structure and ground state.", "In our tests on oxides, the gap in r²SCAN with a U missed measured ones by 0.5 eV on average, and was about as often too wide as too narrow.", "r²SCAN+U can choose the wrong magnetic order, or give one to a crystal that really has none."], "caution": "Some of these results are doubtful; see the notes after them.", "values": {"sites": {"Ba1": {"Vzz_1e21_V_per_m2": -11.1, "asymmetry": 0.29, "isotope": "137Ba", "quadrupole_coupling_size_MHz": 63.3, "highest_NQR_line_MHz": 32.1}, "Ba2": {"Vzz_1e21_V_per_m2": -6.27, "asymmetry": 0.98, "isotope": "137Ba", "quadrupole_coupling_size_MHz": 35.8, "highest_NQR_line_MHz": 20.5}, "Mn": {"Vzz_1e21_V_per_m2": -9.82, "asymmetry": 0.57, "Vzz_axis": "at 84° to its shortest bond (to O)", "isotope": "55Mn", "quadrupole_coupling_size_MHz": 78.3, "highest_NQR_line_MHz": 22.2}, "O1": {"Vzz_1e21_V_per_m2": -2.73, "asymmetry": 0.91, "isotope": "17O", "quadrupole_coupling_size_MHz": 1.69, "highest_NQR_line_MHz": 0.453}, "O2": {"Vzz_1e21_V_per_m2": 3.41, "asymmetry": 0.2, "isotope": "17O", "quadrupole_coupling_size_MHz": 2.11, "highest_NQR_line_MHz": 0.627}, "O3": {"Vzz_1e21_V_per_m2": 7.48, "asymmetry": 0.38, "isotope": "17O", "quadrupole_coupling_size_MHz": 4.63, "highest_NQR_line_MHz": 1.35}}}, "structure": {"cell": {"a": 7.669, "b": 5.786, "c": 10.491}, "sites": [["Ba", "4c", 0.0004, 0.25, 0.1977], ["Ba", "4c", 0.3585, 0.25, 0.9172], ["Mn", "4c", 0.288, 0.25, 0.5754], ["O", "4c", 0.0169, 0.25, 0.8919], ["O", "4c", 0.1755, 0.25, 0.4212], ["O", "8d", 0.2011, 0, 0.6418]], "relaxed_in": "r²SCAN+U (U = 1.7 eV on Mn)", "starting_structure": "a guess, made by putting other elements into another crystal's structure, and relaxing or resizing it with learned potentials"}, "ground_state": {"method": "r²SCAN+U", "program": "dft", "energy_above_hull_meV_per_atom": 89, "magnetic_order": "antiferromagnetic"}, "notes_on_the_results": {"notes": ["By Löwdin's projections, Mn's d orbitals hold 5.12 electrons, and dxy + dx²−y² − (dxz + dyz)/2 − dz² is −0.09, with z along the axis of Vzz. These counts move charge from anions to cations, so they compare only between sites with like neighbours, and to about 0.03 electron. A positive imbalance makes Vzz more positive, but uneven p orbitals, which aren't counted, often outweigh it.", "Where the asymmetry is near 1, Vzz's sign and axis say little.", "The remaining notes are on the crystal's structure and ground state.", "The crystal's relaxation moved far from the starting structure.", "The crystal's relaxation began in space group P2_1/c with 28 atoms in the primitive cell, and ended within 0.03 Å of the higher symmetry of space group Pnma.", "Another structure of this formula, one from the Materials Project in space group I4/mmm, lies 62 meV per atom below the crystal.", "The electrons with a U may settle in several states, and this is the lowest that a search found in this cell."]}, "run_times": {"this_property": ["r²SCAN+U single point with electric field gradients (28 atoms, 90 k-points, spin-polarised): 1.7 min on 16 vCPUs (AMD EPYC).", "r²SCAN+U single point (28 atoms, 90 k-points, spin-polarised): 2.2 min on 16 vCPUs (AMD EPYC).", "Together these used 63 vCPU-minutes."]}}